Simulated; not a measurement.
{"formula": "KGdTe2", "space_group": "R-3m", "property": "electronic permittivity and Born charges", "method": {"name": "HSE06 perturbation theory, with the ions held, on the structure from r²SCAN+rVV10, in its magnetic order and averaged over that order's domains", "program": "dft", "known_error": "In our tests of HSE06 on 15 magnetic insulators, beside four in which it gave no value or didn't finish, the electronic permittivity was typically 6% from the measured one, and no crystal's mean error was much over 10%, except in two compounds of Eu, whose values were 20 and 51% too high."}, "notes": ["The indices and the reflectance, at normal incidence, hold well below the gap and above the vibrations, and the polarisability is by Clausius and Mossotti's relation. A single permittivity is a mean over directions, and the single index and the reflectance follow from the mean electronic permittivity. The principal indices are listed lowest first, and the birefringence is their spread.", "Tensors have x along a and y in the plane of a and b, and a Born tensor is that of the atom at its site's listed position, with a row for each direction of the field.", "The structure's stability wasn't tested in HSE06.", "The values leave out spin–orbit coupling.", "The remaining notes are on the crystal's structure and ground state.", "The gap in r²SCAN+rVV10 is typically 20 to 30% too narrow, by our tests.", "With spin–orbit coupling a gap in r²SCAN+rVV10 is usually too narrow, so it needn't be nearer the real one than the gap without.", "r²SCAN+rVV10 can choose the wrong magnetic order, or give one to a crystal that really has none."], "caution": "Some of these results are doubtful; see the notes after them.", "structure": {"cell": {"a": 4.501, "c": 24.287}, "sites": [["K", "3a", 0, 0, 0], ["Gd", "3b", 0, 0, 0.5], ["Te", "6c", 0, 0, 0.2378]], "relaxed_in": "r²SCAN+rVV10", "starting_structure": "a measured one from the Crystallography Open Database"}, "values": {"electronic_permittivity": 5.81, "refractive_index": 2.41, "principal_refractive_indices": [2.157, 2.527, 2.527], "birefringence": 0.37, "reflectance_below_the_gap": 0.171, "electronic_polarisability_Å3_per_formula_unit": 20.9, "electronic_permittivity_tensor": [[6.38, 0, 0], [0, 6.38, 0], [0, 0, 4.65]], "born_charges_e": [{"site": "K", "mean": 1.27, "tensor": [[1.01, 0, 0], [0, 1.01, 0], [0, 0, 1.79]]}, {"site": "Gd", "mean": 3.47, "tensor": [[4.36, 0, 0], [0, 4.36, 0], [0, 0, 1.69]]}, {"site": "Te", "mean": -2.37, "tensor": [[-2.68, 0, 0], [0, -2.68, 0], [0, 0, -1.74]]}]}, "ground_state": {"method": "r²SCAN+rVV10", "program": "dft", "energy_above_hull_meV_per_atom": 0, "magnetic_order": "antiferromagnetic"}, "notes_on_the_results": {"notes": ["Those differ slightly, which adds to the error of any difference between the runs, and can by itself fail a check.", "The field's first k-mesh was too coarse, so HSE06's response is from a finer one."]}, "run_times": {"this_property": ["HSE06 single point (8 atoms, 16 k-points, spin-polarised): 20 s on 16 vCPUs (AMD EPYC).", "HSE06 DFPT permittivity and Born charges with their ground state (8 atoms, 16 k-points, spin-polarised): 14 min on 32 vCPUs (AMD EPYC).", "PBEsol single point, 2 runs (8 atoms, spin-polarised): 7 s (32 k-points) and 21 s (140 k-points) on 4 vCPUs (AMD EPYC).", "PBEsol single point with band energies, 2 runs (8 atoms, 140 k-points, spin-polarised): 10 s (bands at 36 k-points) and 14 s (bands at 138 k-points) on 16 vCPUs (AMD EPYC).", "HSE06 DFPT permittivity and Born charges with their ground state (8 atoms, 72 k-points, further k-points of its own for the field's response, spin-polarised): 20 min on 32 vCPUs (AMD EPYC).", "Together these used 18 vCPU-hours."]}}